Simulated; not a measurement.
{"formula": "TiO2", "space_group": "I4_1/amd", "property": "point defect", "of": {"defect": "Bi on Ti's site"}, "method": {"name": "r²SCAN supercell at one k-point, searched from several starting structures in PBEsol, corrected for its size, and set against HSE06's band edges, with the energies of the states that are stable or nearly so from a larger supercell of 144 atoms", "program": "VASP 6.6.1, with our DFT code for the band edges and the permittivity, and pydefect 0.10.1 for the correction", "known_error": "This sort of defect wasn't checked systematically, but donors' levels deeper than 0.1 eV were 0.4 eV from measured ones on average, and anion vacancies' 0.6 eV; formation energies were 0.5 eV off for Schottky and Frenkel pairs, nearly all in halides, and a like calculation of neutral oxygen vacancies was 0.8 eV off; those tests had no larger supercell."}, "notes": ["Charges from +1 to −1 were calculated, in a supercell of 72 atoms whose images lie 9.6 Å apart. There, at one mean-value k-point, away from Γ, VASP relaxed ten defect structures with PBEsol, and then, with r²SCAN, the best at each charge that the defect held. A relaxation stops, often at its first step in the second functional, once it is predicted to gain under 4 meV more in the first or 8 meV in the second, and that gain is counted. One that runs out of steps may have up to 50 meV left. The size correction (after Kumagai and Oba) uses a static permittivity of 27 to 57 by axis.", "Spin–orbit coupling is left out, and could move a level in the 6p shell of Bi by half an eV or more, though hardly one in its 6s shell.", "Only the nearest neighbours are listed, so longer bonds may be left out. In such a compound of Ti, HSE06's gap may be too wide as well as too narrow, and the levels' depths err with it. The edges' error also passes into the formation energies of charged states, and of those with a shallow or localised carrier.", "The remaining notes are on the crystal's structure and ground state.", "The gap in r²SCAN is typically 20 to 30% too narrow, by our tests."], "structure": {"origin_choice": 2, "cell": {"a": 3.778, "c": 9.583}, "sites": [["Ti", "4a", 0, 0.75, 0.125], ["O", "8e", 0, 0.25, 0.0823]], "relaxed_in": "r²SCAN", "starting_structure": "a measured one from the Crystallography Open Database"}, "values": {"host_band_gap_eV": 3.64, "stable_charges": [1, -1], "transition_levels": [{"charges": "+1/-1", "above_valence_band_eV": 2.45, "below_conduction_band_eV": 1.19}], "formation_energy_with_fermi_level_at_valence_band_top_eV": {"+1": -0.08, "0": 2.54, "-1": 4.82}, "formation_energy_with_fermi_level_in_mid_gap_eV": 1.74, "growth_for_these_energies": {"favours_the_defect": "most", "chemical_potentials_from_elements_at_0_K_eV": {"Bi": -1.79, "Ti": -7.78}, "in_equilibrium_with": ["O₂ gas at 1000 K and 1 bar", "solid Bi₂Ti₄O₁₁ from the Materials Project"]}, "capture_of_a_carrier": {"charge_before": -1, "captures": "hole", "zero_phonon_line_eV": 2.28, "relaxation_energy_eV": 0.73, "mean_phonon_energy_meV": 76, "huang_rhys_factor": 9.6, "classical_barrier_to_nonradiative_capture_eV": 0.83, "emission_peak_if_radiative_eV": 1.55, "emission_width_at_300_K_eV": 0.58}}, "ground_state": {"method": "r²SCAN", "program": "our DFT code", "energy_above_hull_meV_per_atom": 0, "magnetic_order": "none"}, "notes_on_the_results": {"notes": ["Aligned by the mean electrostatic potential, HSE06's valence-band top lies 0.63 eV below r²SCAN's, and its conduction-band bottom 0.49 eV above r²SCAN's, whose gap is 2.51 eV with the supercell's settings. Unless it is said below, a deep level stays put while those edges move, so its depth changes by that edge's shift.", "With r²SCAN, VASP also relaxed the states that are stable or nearly so in a larger supercell, of 144 atoms whose images lie 12.2 Å apart, and corrected them likewise. That changed their energies by −0.01 eV at +1, −0.04 eV at 0 and −0.02 eV at −1. The results include those changes, while the structures, the relaxation that follows a capture and any other state's energy are the first cell's. Counting from the valence-band top, the first cell alone gave (+1/−1) at 2.45 eV.", "The level (+1/−1) takes more than one electron at once (negative U), and there the charge 0 lies 0.17 eV higher.", "At a charge of +1, it has 6 O at 2.04 to 2.08 Å, where Ti had 6 O at 1.93 to 1.99 Å. At a charge of −1, it has 6 O at 2.17 to 2.30 Å, where Ti had 6 O at 1.93 to 1.99 Å.", "At a charge of −1 the defect can capture a hole from the valence-band top, which frees 2.28 eV. The atoms then move, by 1.4 amu^½ Å in mass-weighted distance, and give 0.73 eV to phonons, so the emission peaks at 1.55 eV. Of that relaxation, 0.26 eV is the correction for the cell's size, mostly for the ions' polarisation beyond it. The motion and its forces are only those within the cell. By the forces that set off that motion, the phonons' mean energy is 76 meV, and so the Huang–Rhys factor is 9.6. That makes the band 0.55 eV wide at half its height in the cold, and 0.58 eV at 300 K. The two states' parabolas cross 0.83 eV up, which is the classical barrier to capture without light. Any error in HSE06's gap passes into these energies. This capture is at the level (0/−1), 2.28 eV above the valence-band top and 1.36 eV below the conduction-band bottom. That isn't among the levels above, since the state at a charge of 0 misses being stable by 0.17 eV where it comes nearest. In that state, with one unpaired electron and 67% of the atoms' spin on one Bi and six O, it has 6 O at 2.10 to 2.20 Å, where Ti had 6 O at 1.93 to 1.99 Å. Stiff modes rule the phonons' mean energy, so the Huang–Rhys factor is a lower bound. The hole is taken from its band's edge, though by this method it first traps itself in this crystal, by 0.35 eV, which would lower the zero-phonon line by as much. In our tests in GaN, this method's emission peaks were 0.15 to 0.9 eV too low.", "O₂ is taken as no richer than at 1000 K and 1 bar, and all else is at 0 K. With the Fermi level less than 0.08 eV above the valence-band top its energy is below zero, so it would form until it had pushed the Fermi level back.", "The functionals r²SCAN, HSE06 and DD-RSH-CAM agree that this defect can turn positive (a donor level) or negative (an acceptor level), and that it is stable at a charge of +1 and −1. A level counts here however deep it is, and needn't dope the crystal. The one level that can be compared is (+1/−1): r²SCAN, HSE06 and DD-RSH-CAM put it 67%, 69% and 66% of the way up their gaps, and differ by 3% of the gap. These results aren't independent: each hybrid starts from r²SCAN's structures and spins and tries no other charge, and r²SCAN takes HSE06's band edges."]}, "run_times": {"this_property": ["Our DFT code, r²SCAN single point (6 atoms, 147 k-points): 3 s on 4 vCPUs (AMD EPYC).", "Our DFT code, HSE06 single point with band energies (6 atoms, 147 k-points, bands at 5 k-points): 23 s on 16 vCPUs (AMD EPYC).", "Our DFT code, r²SCAN single point with band energies (6 atoms, 243 k-points, bands at 4 k-points): 7 s on 4 vCPUs (AMD EPYC).", "Our DFT code, r²SCAN DFPT Γ-point phonons, permittivity and Born charges with their ground state (6 atoms, 200 k-points, further k-points of its own for the field's response): 23 s on 4 vCPUs (Intel Xeon).", "pydefect, finite-size charge corrections, 13 runs: 2 to 3 s each on 4 vCPUs, summing to 29 s.", "Its runs, timed or not, include those on the perfect crystal, and any on an element, but not those behind its hull of competing phases."]}}